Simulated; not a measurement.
{"formula": "YAg4", "space_group": "I4/m", "property": "optical response and colour of a metal", "method": {"name": "r²SCAN", "program": "dft", "known_error": "In our tests on 21 metals, its reflectance near 633 nm missed the measured one by 4 percentage points in the median, but by 19 to 28 in copper, TiN and AuAl₂, and in an earlier test by 38 in VN."}, "notes": ["The spectrum is that of independent particles, without local fields or spin–orbit coupling. The free electrons' damping isn't calculated, but taken as 0.1 eV. The transitions between bands are smeared by 0.1 eV, and their lifetimes, which would smooth peaks and dips, are left out.", "A reflectance is a flat surface's at normal incidence, and the colour is that of its mirror reflection in daylight. They and ε are means over polarisations. The film is free-standing and has that mean ε, and the sunlight is AM1.5G. The sphere is far smaller than the wavelength, and a value for a range is a mean over photon energy.", "r²SCAN puts the filled d bands of Ag too high, so any transitions from them begin too low, in a true metal by some tenths of an eV.", "The lowest plasmon is taken as the first energy at which ε₁ rises through zero with an ε₂ under 2, or under 5 if that zero is sharp. The strongest peak of energy loss can lie far higher. Over 8 eV ε₁ often grazes zero, so the plasmon can be many eV wide, and another zero could have counted. Its energy hasn't been tested against measurement."], "values": {"unscreened_plasma_energy_of_free_electrons_eV": 4.53, "least_unscreened_plasma_energy_over_polarisations_eV": 4.43, "polarisation_of_plasmon_and_onset": "none, as they are those of the mean ε", "lowest_plasmon_eV": 9.81, "interband_onset_eV": null, "reflectance_percent": {"450 nm": 56, "550 nm": 62, "633 nm": 65, "650 nm": 65}, "permittivity_at_633_nm": {"ε1": -9.0, "ε2": 21}, "interband_ε2": {"0.5 eV": 15, "0.75 eV": 18, "1 eV": 31, "1.25 eV": 35, "1.5 eV": 33, "2 eV": 20, "3 eV": 8.7, "5 eV": 6.0}, "plasmonic_quality_−ε1/ε2_at_633_nm": 0.42, "colour_CIELAB": {"L*": 83, "a*": 2, "b*": 5, "C*": 6}, "sunlight_absorbed_by_an_opaque_piece_percent": 39, "daylight_through_a_10_nm_film_percent": 27, "width_of_hyperbolic_range_eV": 0.0, "absorption_of_a_small_sphere_in_water_um2_per_um3": {"400 to 700 nm": 20, "700 to 1350 nm": 4.2}, "mean_interband_ε2_from_800_to_2500_nm": 27}, "structure": {"cell": {"a": 6.712, "c": 4.28}, "sites": [["Y", "2a", 0, 0, 0], ["Ag", "8h", 0.1952, 0.4093, 0]], "relaxed_in": "r²SCAN", "starting_structure": "a calculated one from the Open Quantum Materials Database"}, "ground_state": {"method": "r²SCAN", "program": "dft", "energy_above_hull_meV_per_atom": 15, "magnetic_order": "none"}, "notes_on_the_results": {"notes": ["The free electrons' plasma energy is 4.53 eV (4.4 across c and 4.7 along c). The mean ε₁ first rises through zero at 0.78 eV, but with an ε₂ of 24 that is too damped to count as a plasmon. The lowest zero that is sharp, or has little loss, is the plasmon at 9.81 eV.", "Up to 8 eV, the mean ε₂ of the transitions between bands has local peaks of 36 at 1.2 eV and 6.2 at 5.2 eV. It is already over 1 at 0.3 eV, the lowest energy that is looked at, so no onset is given. A clear window, in which it stays under 1 just above the plasmon, is looked for only where the plasmon lies under 5 eV.", "At 633 nm, depending on the polarisation, it reflects 62% across c and 70% along c, a contrast of 8 points.", "Between 0.5 and 5 eV, a small sphere of it in water absorbs with its most prominent peak at 4.57 eV, where its cross-section for each volume is 75 μm² per μm³ and ε is −1.4 + 4.5i for the polarisation that absorbs most. The sphere's plasmon needs ε₁ near −3.5 and a small ε₂.", "From 5.95 eV to 6.65 eV, ε₁ is negative for one polarisation and positive for another, and that is the widest of several such stretches. But to count as hyperbolic it has to be larger in size than ε₂ in both, and no such range is 0.05 eV wide. Within that stretch it comes nearest at 6.28 eV, where ε is −0.53 + 3.9i across c and 0.41 + 4.5i along c."]}, "run_times": {"this_property": ["r²SCAN single point with independent-particle optics (5 atoms, 640 k-points, 34 empty bands, k·p interpolation between the k-points): 10 min on 4 vCPUs (AMD EPYC)."]}}